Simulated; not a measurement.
{"formula": "SrTiN2", "space_group": "P4/nmm", "property": "point defect", "of": {"defect": "Li on Sr's site"}, "method": {"name": "DD-RSH-CAM supercell at one k-point, with the atoms held where r²SCAN left them after a search in PBEsol, and corrected for its size", "program": "VASP 6.6.1, with our DFT code for the band gap and the permittivities, and pydefect 0.10.1 for the correction", "known_error": "Four deep acceptors' levels were 0.4 to 1.2 eV deeper than measured."}, "notes": ["Charges from +1 to −1 were calculated, in a supercell of 64 atoms whose images lie 10.9 Å apart. There, at one mean-value k-point, away from Γ, VASP relaxed ten defect structures with PBEsol, and then, with r²SCAN, the best at each charge that the defect held. A relaxation stops, often at its first step in the second functional, once it is predicted to gain under 4 meV more in the first or 8 meV in the second, and that gain is counted. One that runs out of steps may have up to 50 meV left. The size correction (after Kumagai and Oba) uses a static permittivity of 19 to 28 by axis.", "VASP then ran DD-RSH-CAM on three of the defect's structures and on the perfect cell, with the atoms held. Those are the states that were stable in r²SCAN or might become so, and the hybrid hasn't tested any other charge. The valence-band top is the perfect cell's highest level, moved by r²SCAN's step from its k-point to the true top, and the gap of 2.3 eV is DD-RSH-CAM's by our DFT code. DD-RSH-CAM's share of exact exchange falls from 100% at short range to 14% at long range, which is the inverse of the crystal's electronic permittivity, and is half way between at 0.3 Å. Where a band edge is made of d levels whose shell isn't full, DD-RSH-CAM's gap can be far too wide: by 1 to 3 eV in the monoxides from MnO to NiO (Liu et al., 2020, J. Phys.: Condens. Matter 32, 015502). In our tests it is 0.7 eV too wide in TiO₂, whose shell is empty, and in LiCoO₂, whose cobalt has no moment, it is 6.5 eV where HSE06 gives 4.2.", "Only the nearest neighbours are listed, so longer bonds may be left out.", "A shallow level's depth isn't the hybrid's own, since the model takes its mass and permittivity from the study in r²SCAN.", "The remaining notes are on the crystal's structure and ground state.", "The gap in r²SCAN is typically 20 to 30% too narrow, by our tests."], "caution": "Some of these results are doubtful; see the notes after them.", "values": {"host_band_gap_eV": 2.34, "stable_charges": [0, -1], "transition_levels": [{"charges": "0/-1", "above_valence_band_eV": 0.01, "below_conduction_band_eV": 2.32, "kind": "shallow acceptor"}]}, "structure": {"origin_choice": 2, "cell": {"a": 3.879, "c": 7.706}, "sites": [["Sr", "2c", 0.25, 0.25, 0.3382], ["Ti", "2c", 0.25, 0.25, 0.9133], ["N", "2a", 0.75, 0.25, 0], ["N", "2c", 0.25, 0.25, 0.6765]], "relaxed_in": "r²SCAN", "starting_structure": "a calculated one from the Materials Project"}, "ground_state": {"method": "r²SCAN", "program": "our DFT code", "energy_above_hull_meV_per_atom": 0, "magnetic_order": "none"}, "notes_on_the_results": {"notes": ["As the Fermi level rises through the gap, the defect's charge goes from 0 to −1. (0/−1) is shallow: no deeper state of its hole was found, and a hydrogen-like model with a calculated band mass of 0.62 free-electron masses binds it by roughly 0.014 eV. No positive state was found to be stable in the gap (though the crossing (+1/−1) lies only 0.24 eV inside the valence band).", "Counting from the valence-band top, the study from r²SCAN's energies, in HSE06's gap of 2.0 eV, has (0/−1) shallow, about 0.014 eV from the valence-band top by a hydrogen-like model.", "At a charge of −1, it has 3 N at 2.31 to 2.38 Å, where Sr had 5 N at 2.61 to 2.75 Å (of which 2 N are now 3.30 to 3.34 Å away), and lies 0.6 Å off the site.", "In DD-RSH-CAM some of the charge is in a band at a charge of 0, so that state is left out.", "These further numbers aren't settled. A state at a charge of 0 isn't counted, since some of the charge is in a band. If it is counted, then by DD-RSH-CAM's own states, at +1, 0 and −1, (0/−1) lies 0.35 eV above the valence-band top. The energy of so spread a hole depends on the cell. At its one k-point, the perfect crystal's highest filled level lies 0.07 eV below the valence-band top, and the hole gains up to 0.26 eV by exchange with itself."]}, "run_times": {"this_property": ["Our DFT code, r²SCAN DFPT permittivity and Born charges with their ground state (8 atoms, 192 k-points, further k-points of its own for the field's response): 19 s on 16 vCPUs (AMD EPYC).", "Our DFT code, RPA@r²SCAN dielectric matrix at one q-point with its ground state (8 atoms, 4 k-points, 1,041 empty bands, 150 eV screening cutoff): 9 s on 16 vCPUs (AMD EPYC).", "Our DFT code, DD-RSH-CAM single point (8 atoms, 128 k-points): 23 s on 16 vCPUs (AMD EPYC).", "Our DFT code, DD-RSH-CAM's screened stand-in single point with band energies (8 atoms, 128 k-points, bands at 4 k-points): 55 s on 16 vCPUs (AMD EPYC).", "Our DFT code, r²SCAN single point (8 atoms, 72 k-points): 4 s on 4 vCPUs (AMD EPYC).", "Our DFT code, HSE06 single point with band energies (8 atoms, 128 k-points, bands at 4 k-points): 36 s on 16 vCPUs (Intel Xeon).", "Our DFT code, r²SCAN single point with band energies (8 atoms, 216 k-points, bands at 4 k-points): 6 s on 4 vCPUs (Intel Xeon 6975P-C).", "Our DFT code, r²SCAN DFPT Γ-point phonons, permittivity and Born charges with their ground state (8 atoms, 192 k-points, further k-points of its own for the field's response): 53 s on 4 vCPUs (Intel Xeon 6975P-C).", "pydefect, finite-size charge corrections, 11 runs: 2 to 4 s each on 4 vCPUs, summing to 25 s.", "Its runs, timed or not, include those on the perfect crystal, and the semilocal search for the defect's structures."]}}